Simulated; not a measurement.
{"formula": "BP4S3Br3", "space_group": "P2_1/m", "property": "Bader charges", "method": {"name": "r²SCAN+rVV10, with Bader's analysis of the density", "program": "our DFT code", "known_error": "In our tests on over 100 crystals, our DFT code's and VASP's mean charges of an element differed by 0.01 e in the median, and by about 0.3 e at most, in perchlorates, where our DFT code's match a calculation with all the electrons."}, "notes": ["Sites are numbered by element in the order of the structure's list, and are given only where an element's atoms differ by 0.05 e or more.", "A Bader charge is not an oxidation state: in a salt it's usually smaller, and in an alloy it also counts how the atoms share the space.", "Our own script averages the atoms' charges, and gives any maximum of the density on a bond between two like atoms of a non-metal or metalloid to those atoms.", "The remaining notes are on the crystal's structure and ground state.", "In a crystal of molecules, the gap in r²SCAN+rVV10 was typically 35 to 45% narrower than by G₀W₀ in our tests."], "structure": {"cell": {"a": 6.26, "b": 10.548, "c": 8.838, "beta": 108.37}, "sites": [["B", "2e", 0.1819, 0.25, 0.2813], ["P", "2e", 0.1271, 0.25, 0.8371], ["P", "2e", 0.2481, 0.25, 0.5169], ["P", "4f", 0.4521, 0.1424, 0.8671], ["S", "2e", 0.9634, 0.25, 0.5897], ["S", "4f", 0.4326, 0.0946, 0.6321], ["Br", "2e", 0.4818, 0.25, 0.2418], ["Br", "4f", 0.0095, 0.0914, 0.2015]], "relaxed_in": "r²SCAN+rVV10", "starting_structure": "a calculated one from the Materials Project"}, "values": {"mean_charges_e": {"B": 1.45, "P": 0.5, "S": -0.61, "Br": -0.54}, "charges_of_unlike_sites_e": {"P1": 0.38, "P2": 0.84, "P3": 0.39}, "mean_basin_volumes_Å3": {"B": 4.5, "P": 20.6, "S": 27.9, "Br": 35.3}}, "ground_state": {"method": "r²SCAN+rVV10", "program": "our DFT code", "energy_above_hull_meV_per_atom": 9, "magnetic_order": "none"}, "run_times": {"this_property": ["Our DFT code, r²SCAN+rVV10 single point with Bader charges (22 atoms, 72 k-points): 20 s on 16 vCPUs (AMD EPYC)."]}}